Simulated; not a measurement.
{"formula": "Zn4B6O12S", "space_group": "I-43m", "property": "surface energy and band edges", "of": {"face": "(1 0 0)", "termination": "half a plane of B, with 2 Zn at 0.60 Å beneath it as cut"}, "method": {"name": "r²SCAN on a slab, with HSE06 for the band edges that are marked so", "program": "dft", "known_error": "In our tests on ten faces, ionisation energies were on average 0.4 eV off in HSE06 and 0.8 in r²SCAN, and up to 1.1 and 1.7 too low (MgO), and seven faces' affinities 0.3 and 0.4 eV off on average, and up to 0.9 and 1.2; the surface energy is untested."}, "notes": ["The cut parts groups that share a corner in the crystal, and leaves the bridging O on only one of them. Such a face may bond again in a way that wasn't found, and lie much lower.", "The band edges are the crystal's own, and leave out the face's states in the gap.", "The cut leaves half of one plane on each side, and a face that ends in a whole plane can have very different values.", "The cut breaks 6.9 B–O (1.48 Å) and 6.9 Zn–O (1.96 Å) bonds per nm², for the two new faces together.", "The slab is bare and stoichiometric. A learned potential (PET-OMat) chose its cut and starting positions, from which r²SCAN relaxed it, with its middle held. A reconstruction may have been missed.", "The remaining notes are on the crystal's structure and ground state.", "The gap in r²SCAN is typically 20 to 30% too narrow, by our tests."], "caution": "Some of these results are doubtful; see the notes after them.", "structure": {"cell": {"a": 7.622}, "sites": [["Zn", "8c", 0.1711, 0.1711, 0.1711], ["B", "12d", 0.25, 0.5, 0], ["O", "24g", 0.1429, 0.1429, 0.425], ["S", "2a", 0, 0, 0]], "relaxed_in": "r²SCAN", "starting_structure": "a measured one from the Crystallography Open Database", "slab": {"atoms": 115, "thickness_A": 19.1, "surface_cell": {"a": 7.62, "b": 7.62, "gamma": 90.0}}}, "values": {"surface_energy_J_per_m2": 1.75, "ionisation_energy_eV": 8.06, "electron_affinity_eV": 2.69, "ionisation_energy_hse06_eV": 8.85, "electron_affinity_hse06_eV": 2.31, "gap_at_face_eV": 3.7, "filled_surface_states_above_valence_top_eV": 1.66, "tensile_surface_stress_averaged_over_directions_N_per_m": -1.4, "outer_atoms_move_out_from_slab_middle_A": {"B": 0.35}}, "ground_state": {"method": "r²SCAN", "program": "dft", "energy_above_hull_meV_per_atom": 0, "magnetic_order": "none"}, "notes_on_the_results": {"notes": ["Relaxing moves O atoms by up to 1.5 Å, so the values are of a face that has rearranged, and may no longer end as it was cut.", "The face's states suggest that broken B–O bonds are left dangling, and a face that rebonds can have a far lower energy and other band edges.", "Another cut of this face, which the learned potential puts about as low or lower, wasn't calculated to the end or failed a check."]}, "run_times": {"this_property": ["The learned potential PET-OMat, first guess at the structure, which DFT may not use (23 atoms): 10 s on 4 vCPUs (Intel Xeon).", "The learned potential PET-OMat, screening and relaxations of candidate slabs, 6 runs: from 12 s (at most 128 atoms) to 7.4 min (at most 128 atoms, 5 faces) on 16 vCPUs, summing to 18 min.", "r²SCAN single point, 19 runs: from 16 s (69 atoms, 16 k-points, cell with vacuum) to 6.4 min (207 atoms, 36 k-points, cell with vacuum) on 16 vCPUs, summing to 37 min.", "r²SCAN single point, 7 runs: from 26 s (23 atoms, 64 k-points) to 77 s (46 atoms, 40 k-points) on 4 vCPUs (Intel Xeon), summing to 4.8 min.", "r²SCAN relaxation in a fixed cell, 4 runs (9 k-points, cell with vacuum): from 16 s (46 atoms, 6 steps) to 45 s (69 atoms, 5 steps) on 16 vCPUs, summing to 1.8 min.", "r²SCAN single point with band energies, 2 runs (cell with vacuum): 37 s (69 atoms, 16 k-points, bands at 20 k-points) and 42 s (115 atoms, 9 k-points, bands at 16 k-points) on 16 vCPUs (AMD EPYC).", "r²SCAN single point with band energies, 2 runs (23 atoms, bands at 1 k-point): 9 s (3×3×3 k-mesh) and 12 s (32 k-points) on 4 vCPUs (Intel Xeon).", "HSE06 single point with band energies (23 atoms, 3×3×3 k-mesh, bands at 2 k-points): 12 s on 16 vCPUs (AMD EPYC).", "HSE06 single point, 2 runs (4 k-points, cell with vacuum): 23 s (46 atoms) and 26 s (69 atoms) on 16 vCPUs (AMD EPYC).", "Together these used 16 vCPU-hours.", "These runs were for 7 cuts of its faces together."]}}